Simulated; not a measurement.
{"material": "amorphous Lu₀.₆Zr₀.₄O₁.₇ on GaN", "family": "amorphous insulators on GaN and silicon carbide", "design": {"channel": "GaN", "host": "Lu", "guest": "Zr", "share": 0.4, "nitrogen": 0}, "what": "one cell of amorphous Lu₀.₆Zr₀.₄O₁.₇", "formula": "Lu22Zr15O63", "method": "Quenched from the melt with the learned potential PET-MAD, which also gave the vibrations, and relaxed with its cell in r²SCAN (our DFT code). The gap with vibrations is from one snapshot, so its difference from the gap at rest is noisy. A gap is at Γ. It passes over one filled level for every 20 anions, and up to as many empty ones that are spread over fewer than ten atoms. The optical permittivity is from r²SCAN in VASP.", "check_against_measurements": {"summary": "Barriers for holes were compared with 18 photoemission values from three groups, mostly of simple oxides on GaN. A change of insulator within one group's values was 0.63 eV off, against 1.03 eV for predicting no change, but among the metal oxides alone it was hardly better than predicting no change. Barriers for electrons failed the same check (1.6 eV off, no better than no change), and oxynitrides, the interface's own dipole and the other properties are unchecked.", "properties": {"barrier for holes": {"bar": "missed, with an error in a change of 0.63 eV, where 0.5 was allowed and predicting no change gives 1.03", "least_change_taken_as_resolved": "0.65 eV"}}, "failed": {"barrier for electrons": "an error in a change of 1.63 eV, against a bar of 0.50 and 1.60 for predicting no change"}}, "known_limit": "Against 12 measured cases on GaN and SiC, ten of this method's conduction edges were within about 0.8 eV, as often high as low. MgO's was about 3 eV too low, and that of an oxide of Al and Ti 1.5 eV too high. So a change in the barrier for electrons between insulators was no better than predicting none.", "caveats": ["By our own rule, a cell is partly crystallised if its cations' strongest Bragg peak is over half a perfect crystal's. Glassy ones have 0.15 to 0.4 of it, and some lie between.", "The hybrid's gaps of these glasses can miss those of real films by about 2 eV either way. Silica's is 9.9 eV against a measured 8.9 (Afanas'ev and Stesmans, 2000), and MgO's barriers on GaN are 2.3 eV for holes and 0.1 for electrons, against a measured 1.2 and 2.8 (Supardan and colleagues, 2019)."], "quench_ps": 13.8, "partly_crystallised": false, "density_g_cm3": 7.527, "optical_permittivity_zz": 3.97, "gap_ev": {"r2scan": 4.203, "hse06": 5.281, "dielectric_dependent_pbe0": 6.054, "dielectric_dependent_pbe0_with_vibrations": 5.808}, "cations": {"Lu": {"anions_around": 6.182, "median_bond_angstrom": 2.231}, "Zr": {"anions_around": 5.933, "median_bond_angstrom": 2.12}}, "largest_force_left_ev_angstrom": 0.049, "structure_from_learned_potential": {"lattice_angstrom": [[11.13, 0.0, 0.0], [0.0, 11.13, 0.0], [0.0, 0.0, 11.13]], "sites_fractional": [["O", 0.4644, 0.6941, 0.4682], ["Zr", 0.2062, 0.0178, 0.4817], ["O", 0.9084, 0.2672, 0.9864], ["O", 0.7597, 0.4197, 0.7668], ["Lu", 0.7081, 0.4138, 0.5637], ["Zr", 0.3088, 0.0632, 0.1753], ["O", 0.3715, 0.9055, 0.1199], ["Lu", 0.1658, 0.7261, 0.4089], ["O", 0.5318, 0.0719, 0.1835], ["O", 0.7951, 0.7362, 0.9271], ["Lu", 0.5333, 0.4115, 0.8095], ["O", 0.763, 0.5855, 0.2037], ["O", 0.5732, 0.8725, 0.3529], ["O", 0.8986, 0.1744, 0.7115], ["O", 0.3495, 0.4582, 0.3589], ["Lu", 0.4582, 0.735, 0.8904], ["Lu", 0.4139, 0.5298, 0.5412], ["Lu", 0.0188, 0.0989, 0.0458], ["O", 0.0937, 0.517, 0.3978], ["Lu", 0.823, 0.236, 0.2823], ["O", 0.2495, 0.8505, 0.5491], ["O", 0.3449, 0.0281, 0.3596], ["Zr", 0.2936, 0.3251, 0.0475], ["Lu", 0.4654, 0.1898, 0.6209], ["O", 0.6343, 0.3145, 0.9531], ["O", 0.3742, 0.3967, 0.9042], ["O", 0.9379, 0.5494, 0.0112], ["O", 0.3466, 0.1414, 0.0039], ["O", 0.3176, 0.6779, 0.0043], ["Zr", 0.7908, 0.258, 0.8471], ["Zr", 0.0256, 0.398, 0.0542], ["O", 0.7022, 0.1047, 0.8687], ["Lu", 0.3534, 0.589, 0.1702], ["O", 0.457, 0.4244, 0.1298], ["O", 0.1467, 0.2044, 0.4355], ["O", 0.3012, 0.0843, 0.642], ["O", 0.851, 0.9429, 0.4549], ["O", 0.0975, 0.3723, 0.6499], ["O", 0.9579, 0.3774, 0.2347], ["Zr", 0.8588, 0.7161, 0.1051], ["Lu", 0.178, 0.3601, 0.3112], ["Lu", 0.6144, 0.6595, 0.3518], ["Lu", 0.9855, 0.6888, 0.8675], ["O", 0.3287, 0.8712, 0.8117], ["O", 0.5804, 0.0191, 0.5605], ["O", 0.0001, 0.7216, 0.5045], ["Zr", 0.5405, 0.0494, 0.3658], ["O", 0.2384, 0.7176, 0.2412], ["Lu", 0.2405, 0.446, 0.7741], ["Zr", 0.7591, 0.0969, 0.5624], ["O", 0.3703, 0.633, 0.7468], ["O", 0.5816, 0.5694, 0.9187], ["O", 0.4846, 0.2198, 0.431], ["O", 0.9137, 0.0801, 0.2112], ["O", 0.6101, 0.7874, 0.7511], ["O", 0.7074, 0.1178, 0.3852], ["O", 0.065, 0.8356, 0.7539], ["Zr", 0.861, 0.7959, 0.578], ["Lu", 0.5515, 0.1276, 0.9829], ["O", 0.1214, 0.6011, 0.7689], ["O", 0.8716, 0.2375, 0.4789], ["O", 0.8204, 0.9453, 0.6852], ["Lu", 0.6376, 0.4713, 0.0859], ["O", 0.6619, 0.2366, 0.6357], ["O", 0.5864, 0.5281, 0.6564], ["Zr", 0.4892, 0.3469, 0.3032], ["O", 0.1309, 0.2399, 0.1206], ["Lu", 0.2018, 0.8081, 0.0856], ["Zr", 0.308, 0.0504, 0.821], ["O", 0.0199, 0.7774, 0.0322], ["O", 0.3382, 0.2502, 0.2257], ["O", 0.1515, 0.9908, 0.1281], ["O", 0.7104, 0.7339, 0.5112], ["O", 0.9071, 0.9899, 0.9206], ["Zr", 0.2305, 0.7422, 0.6984], ["O", 0.5327, 0.6715, 0.1776], ["O", 0.8629, 0.495, 0.4961], ["Lu", 0.5507, 0.825, 0.5695], ["O", 0.2264, 0.6134, 0.5627], ["Zr", 0.996, 0.004, 0.7685], ["O", 0.1476, 0.3707, 0.9237], ["O", 0.583, 0.4724, 0.4175], ["O", 0.3957, 0.3679, 0.6629], ["O", 0.1321, 0.0813, 0.8635], ["O", 0.0962, 0.9233, 0.3693], ["Lu", 0.7085, 0.6198, 0.781], ["Lu", 0.0302, 0.5455, 0.5895], ["Zr", 0.0273, 0.23, 0.5705], ["Lu", 0.7278, 0.9132, 0.8651], ["O", 0.8807, 0.6594, 0.7035], ["Lu", 0.9212, 0.5444, 0.3258], ["O", 0.198, 0.4607, 0.1409], ["O", 0.6636, 0.3299, 0.2246], ["O", 0.9593, 0.7336, 0.2654], ["O", 0.5675, 0.9159, 0.9682], ["O", 0.4649, 0.1391, 0.8083], ["Lu", 0.5601, 0.8672, 0.1536], ["O", 0.7746, 0.8601, 0.1738], ["Zr", 0.9247, 0.9194, 0.2972], ["O", 0.0612, 0.0526, 0.5975]]}, "structure_after_r2scan": {"lattice_angstrom": [[11.087, 0.122, -0.175], [0.122, 11.098, 0.019], [-0.175, 0.019, 11.167]], "sites_fractional": [["O", 0.4627, 0.6897, 0.4607], ["Zr", 0.2067, 0.0166, 0.4819], ["O", 0.912, 0.2665, 0.9819], ["O", 0.7676, 0.422, 0.7629], ["Lu", 0.7146, 0.4109, 0.5628], ["Zr", 0.3016, 0.0696, 0.1734], ["O", 0.3691, 0.9115, 0.1159], ["Lu", 0.1649, 0.7238, 0.4092], ["O", 0.5334, 0.0739, 0.1851], ["O", 0.7955, 0.7368, 0.9244], ["Lu", 0.533, 0.4147, 0.8068], ["O", 0.7647, 0.5838, 0.1974], ["O", 0.5686, 0.8721, 0.3514], ["O", 0.8983, 0.1721, 0.7106], ["O", 0.3512, 0.4588, 0.3552], ["Lu", 0.4575, 0.7341, 0.894], ["Lu", 0.4131, 0.5266, 0.5365], ["Lu", 0.0127, 0.0967, 0.0478], ["O", 0.0951, 0.5175, 0.3984], ["Lu", 0.8235, 0.2342, 0.2867], ["O", 0.2619, 0.8482, 0.5497], ["O", 0.3408, 0.0308, 0.3578], ["Zr", 0.2962, 0.3269, 0.0449], ["Lu", 0.464, 0.1888, 0.6221], ["O", 0.6387, 0.3181, 0.9499], ["O", 0.3779, 0.3923, 0.9024], ["O", 0.94, 0.5489, 0.0118], ["O", 0.3496, 0.1442, 0.0035], ["O", 0.3185, 0.6777, 0.0069], ["Zr", 0.7903, 0.2581, 0.844], ["Zr", 0.0278, 0.3956, 0.0524], ["O", 0.7045, 0.1053, 0.8734], ["Lu", 0.3525, 0.5882, 0.1751], ["O", 0.4561, 0.4237, 0.1282], ["O", 0.1395, 0.204, 0.4349], ["O", 0.3013, 0.0849, 0.6424], ["O", 0.8507, 0.9438, 0.4538], ["O", 0.0963, 0.3701, 0.6511], ["O", 0.9634, 0.3701, 0.2339], ["Zr", 0.8592, 0.716, 0.1029], ["Lu", 0.1796, 0.3584, 0.3118], ["Lu", 0.6162, 0.6581, 0.3543], ["Lu", 0.9883, 0.6888, 0.8689], ["O", 0.3281, 0.8708, 0.8108], ["O", 0.5805, 0.0184, 0.5594], ["O", 0.0093, 0.7303, 0.5181], ["Zr", 0.5372, 0.0502, 0.3653], ["O", 0.2355, 0.7182, 0.2419], ["Lu", 0.2414, 0.4456, 0.7718], ["Zr", 0.7567, 0.0965, 0.5641], ["O", 0.3709, 0.6304, 0.7528], ["O", 0.5852, 0.5713, 0.9158], ["O", 0.4823, 0.2215, 0.4327], ["O", 0.9084, 0.0793, 0.2106], ["O", 0.6032, 0.7897, 0.7496], ["O", 0.7043, 0.1209, 0.3878], ["O", 0.0699, 0.8351, 0.7613], ["Zr", 0.8592, 0.7979, 0.5774], ["Lu", 0.5551, 0.1311, 0.9852], ["O", 0.1216, 0.6011, 0.767], ["O", 0.8636, 0.2476, 0.4842], ["O", 0.8193, 0.9448, 0.6853], ["Lu", 0.6355, 0.4741, 0.0849], ["O", 0.6608, 0.2366, 0.6422], ["O", 0.5858, 0.5268, 0.6516], ["Zr", 0.4931, 0.3447, 0.3021], ["O", 0.1384, 0.232, 0.1154], ["Lu", 0.2027, 0.8111, 0.086], ["Zr", 0.3105, 0.0504, 0.8226], ["O", 0.0184, 0.7756, 0.0373], ["O", 0.3404, 0.2524, 0.2258], ["O", 0.145, 0.9892, 0.1383], ["O", 0.705, 0.7375, 0.5145], ["O", 0.9103, 0.9856, 0.9195], ["Zr", 0.2301, 0.7417, 0.6981], ["O", 0.5326, 0.6703, 0.1765], ["O", 0.8588, 0.5064, 0.4907], ["Lu", 0.5381, 0.8252, 0.5673], ["O", 0.2292, 0.608, 0.5652], ["Zr", 0.998, 0.0042, 0.7703], ["O", 0.1489, 0.3739, 0.9227], ["O", 0.587, 0.4696, 0.4141], ["O", 0.3939, 0.3681, 0.6601], ["O", 0.1344, 0.0805, 0.8656], ["O", 0.0946, 0.9207, 0.3738], ["Lu", 0.708, 0.6215, 0.7756], ["Lu", 0.0294, 0.5476, 0.5892], ["Zr", 0.0259, 0.2289, 0.5718], ["Lu", 0.725, 0.914, 0.8626], ["O", 0.8807, 0.6599, 0.7039], ["Lu", 0.9216, 0.539, 0.3206], ["O", 0.1962, 0.4587, 0.1416], ["O", 0.665, 0.3286, 0.2218], ["O", 0.9566, 0.7304, 0.2722], ["O", 0.568, 0.9196, 0.9688], ["O", 0.4662, 0.139, 0.8094], ["Lu", 0.5588, 0.8682, 0.1534], ["O", 0.7715, 0.8588, 0.1722], ["Zr", 0.9235, 0.9173, 0.2978], ["O", 0.063, 0.0507, 0.5987]]}, "run_times": ["r²SCAN and HSE06 on the channel's crystal in our DFT code (4 atoms): 11 s on 16 vCPUs (Intel Xeon).", "melt, quench and vibrations of the glass with PET-MAD, 6 runs (100 atoms): 1,894 to 2,668 s each on 4 vCPUs (AMD EPYC).", "r²SCAN relaxation of the glass in our DFT code, 6 runs (100 atoms): 216 to 602 s each on 16 vCPUs (AMD EPYC).", "levels of the glass in our DFT code, once with HSE06 and twice with dielectric-dependent PBE0, 6 runs (100 atoms): 391 to 844 s each on 16 vCPUs (AMD EPYC, Intel Xeon).", "melt and quench of the insulator on the channel with PET-MAD, 10 runs (285 atoms): 1,438 to 1,776 s each on 16 vCPUs (AMD EPYC).", "r²SCAN relaxation of the stack in our DFT code, 10 runs (375 atoms): 479 to 1,778 s each on 16 vCPUs (AMD EPYC, Intel Xeon)."]}